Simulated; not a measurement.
{"formula": "Ca4Sb2O", "space_group": "I4/mmm", "property": "Seebeck coefficient against doping and temperature", "of": {"carriers": "electrons"}, "method": {"name": "Boltzmann equation at a constant relaxation time, on HSE06's bands with spin–orbit coupling, as our own script fitted them to its levels and r²SCAN's", "program": "The DFT code and BoltzTraP2 26.3.1", "known_error": "In our only tests with gaps over 1 eV in r²SCAN, on three oxides and TiCoSb, whose gaps reach 2.2 eV, it fell short of all 14 measured coefficients, typically by a third. Our checks add no k-points between the lines that a note describes, so a value can occasionally be off by several times what they show, above all where many bands cross near an edge, as in a supercell."}, "notes": ["Each mass is that of one parabolic band with as many electrons and the same conductivity or Seebeck coefficient.", "The values without an axis are for grains of all orientations side by side.", "While one sign of carrier conducts, the coefficient depends on how the relaxation time changes with energy, and not on its length. The second set of values has scattering in proportion to the density of states, which in doped crystals missed measurements by more, nearly always falling short, and sometimes had the wrong sign.", "Doping only moves the Fermi level in the static crystal's bands, which is crude at 10²¹ per cm³. Phonon drag and polarons are left out, and whether the crystal can be so doped or so heated isn't calculated.", "The remaining notes are on the crystal's structure and ground state.", "The gap in r²SCAN+rVV10 is typically 20 to 30% too narrow, by our tests.", "With spin–orbit coupling a gap in r²SCAN+rVV10 is usually too narrow, so it needn't be nearer the real one than the gap without."], "caution": "Some of these results are doubtful; see the notes after them.", "values": {"net_doping_per_cm3": [1e+18, 1e+19, 1e+20, 1e+21], "seebeck_coefficient_microvolt_per_K": {"300 K": [-341, -158, -46, null], "600 K": [-434, -242, -90, null], "900 K": [-495, -300, -136, null]}, "seebeck_coefficient_with_scattering_by_density_of_states_microvolt_per_K": {"300 K": [-292, -115, -16, null], "600 K": [-377, -186, -37, null], "900 K": [-428, -233, -63, null]}, "seebeck_coefficient_by_axis_microvolt_per_K": {"a": {"300 K": [-340, -158, -45, null], "600 K": [-433, -241, -89, null], "900 K": [-493, -299, -135, null]}, "c": {"300 K": [-349, -166, -53, null], "600 K": [-446, -254, -100, null], "900 K": [-507, -312, -142, null]}}, "conductivity_over_relaxation_time_1e18_per_ohm_m_s": {"300 K": [0.11, 1.1, 8.4, null], "600 K": [0.099, 0.97, 7.9, null], "900 K": [0.088, 0.86, 7.3, null]}, "conductivity_over_relaxation_time_by_axis_1e18_per_ohm_m_s": {"a": {"300 K": [0.15, 1.5, 11, null], "600 K": [0.13, 1.3, 11, null], "900 K": [0.12, 1.2, 9.7, null]}, "c": {"300 K": [0.028, 0.28, 2.6, null], "600 K": [0.027, 0.27, 2.5, null], "900 K": [0.026, 0.25, 2.3, null]}}, "undoped_seebeck_coefficient_microvolt_per_K": {"600 K": -235, "900 K": -153}, "undoped_seebeck_coefficient_with_scattering_by_density_of_states_microvolt_per_K": {"600 K": -729, "900 K": -495}, "undoped_seebeck_coefficient_by_axis_microvolt_per_K": {"a": {"600 K": -375, "900 K": -249}, "c": {"600 K": 476, "900 K": 324}}, "undoped_conductivity_over_relaxation_time_1e18_per_ohm_m_s": {"600 K": 7e-06, "900 K": 0.001}, "undoped_conductivity_over_relaxation_time_by_axis_1e18_per_ohm_m_s": {"a": {"600 K": 8.7e-06, "900 K": 0.0012}, "c": {"600 K": 3.4e-06, "900 K": 0.0005}}, "undoped_carriers_of_each_sign_per_cm3": {"600 K": 42000000000000.0, "900 K": 6800000000000000.0}, "fermi_level_above_the_conduction_band_bottom_eV": {"300 K": [-0.04, 0.04, 0.22, null], "600 K": [-0.13, 0.0, 0.2, null], "900 K": [-0.26, -0.07, 0.17, null]}, "conductivity_mass_in_electron_masses": {"300 K": [0.25, 0.26, 0.34, null], "600 K": [0.28, 0.29, 0.36, null], "900 K": [0.32, 0.33, 0.39, null]}, "seebeck_mass_in_electron_masses": {"300 K": [0.3, 0.31, 0.33, null], "600 K": [0.31, 0.32, 0.34, null], "900 K": [0.34, 0.34, 0.38, null]}, "highest_power_factor_over_relaxation_time_1e10_W_per_m_K2_s": {"300 K": 2.7, "600 K": 11, "900 K": 24}, "doping_at_that_power_factor_per_cm3": {"300 K": 1e+19, "600 K": 6e+20, "900 K": 7e+20}, "seebeck_coefficient_at_that_power_factor_microvolt_per_K": {"300 K": -135, "600 K": -61, "900 K": -89}, "with_a_coefficient_of_at_least_100_microvolt_per_K": {"highest_power_factor_over_relaxation_time_1e10_W_per_m_K2_s": {"600 K": 7.1, "900 K": 15}, "doping_at_that_power_factor_per_cm3": {"600 K": 4e+19, "900 K": 2e+20}, "seebeck_coefficient_at_that_power_factor_microvolt_per_K": {"600 K": -141, "900 K": -100}}, "gap_of_these_bands_eV": 1.36}, "structure": {"cell": {"a": 4.668, "c": 16.212}, "sites": [["Ca", "4c", 0, 0.5, 0], ["Ca", "4e", 0, 0, 0.1651], ["Sb", "4e", 0, 0, 0.3607], ["O", "2a", 0, 0, 0]], "relaxed_in": "r²SCAN+rVV10", "starting_structure": "a measured one from the Crystallography Open Database"}, "ground_state": {"method": "r²SCAN+rVV10", "program": "dft", "energy_above_hull_meV_per_atom": 0, "magnetic_order": "none"}, "notes_on_the_results": {"notes": ["The bands are r²SCAN's, corrected by a fit to HSE06's own levels at 47 k-points. Near the edges the fit misses a point that is left out of it by about 3 meV, on average.", "The bands have a gap of 1.36 eV, against a gap of 1.07 eV in r²SCAN with spin–orbit coupling.", "Within 0.3 eV of their bottom, the conduction bands have minima at the zone-boundary point k = (0, 0, 1) (one valley). Here k is in the reciprocal axes of the conventional cell. Valleys with a barrier of under 15 meV between them count as one. Where two bands cross, the interpolation can make the crossing look like a valley.", "The sums count the calculated bands' states within 1.2 eV of the band edges, with BoltzTraP2's limit on the Fermi function's argument (fd._FD_XMAX) set to 60. For the second set, our script finds the mean squared velocity at each energy in bins of 0.005 meV, on up to eight randomly shifted k-meshes.", "BoltzTraP2 interpolated the bands from 278 k-points that symmetry leaves distinct, and misses further points near the edges by about 1 meV. The crystal's lattice planes lie up to 8.1 Å apart, so each k-point near a band edge was put on a line of 12 across the zone, at right angles to those planes. As a check, the sums were repeated with lines of half as many, and with a Fourier series that is smoother from one line to the next, each time with other random shifts. That changes the given tables of Seebeck coefficients and conductivities by 2% or less, with a coefficient's size taken as at least 86 μV/K and at most 500.", "The undoped values hang on the gap, and the coefficient above all on the assumption that electrons and holes have the same relaxation time. At 600 and 900 K they hold only for a perfect crystal, since a real one's defects can outnumber so few carriers. At 300 K so few carriers cross the gap that they aren't given.", "A null Seebeck coefficient at one doping is where the Fermi level would lie over 0.5 eV beyond the gap, which wasn't calculated.", "The highest power factor is sought among the dopings of 10¹⁷ to 10²¹ per cm³ that give the coefficient the carriers' own sign, and leave the Fermi level within 0.5 eV of the gap. At 600 and 900 K it is still rising at one of those limits. At 600 and 900 K its coefficient is under 100 μV/K in size, so the carriers' own conduction of heat would leave a poor thermoelectric."]}, "run_times": {"this_property": ["r²SCAN single point, 2 runs (7 atoms): 6 s (75 k-points) and 7 s (243 k-points) on 4 vCPUs (Intel Xeon Platinum 8488C).", "r²SCAN single point with band energies, 5 runs (7 atoms, 75 k-points): from 4 s (bands at 5 k-points) to 8 s (bands at 55 k-points) on 4 vCPUs, summing to 29 s.", "r²SCAN+SOC single point with band energies, 5 runs (7 atoms, 75 k-points): from 9 s (bands at 30 k-points) to 56 s (bands at 88 k-points) on 16 vCPUs, summing to 2.3 min.", "r²SCAN+SOC single point with band energies, 3 runs (7 atoms, 75 k-points): from 10 s (bands at 4 k-points) to 19 s (bands at 13 k-points) on 4 vCPUs (AMD EPYC), summing to 47 s.", "Gaussian-process model of a hybrid's correction to the bands, 3 runs: 1 s each on 4 vCPUs, summing to 3 s.", "HSE06+SOC single point with band energies, 2 runs (7 atoms, 32 k-points, light settings): 80 s (bands at 17 k-points) and 85 s (bands at 22 k-points) on 16 vCPUs (AMD EPYC).", "BoltzTraP2, band interpolation and Boltzmann transport, 3 runs (7 atoms, 8 bands): from 16 s (278 irreducible k-points) to 29 s (204 irreducible k-points) on 4 vCPUs (AMD EPYC), summing to 63 s.", "BoltzTraP2, band interpolation and search for valleys (7 atoms, 8 bands, 107 irreducible k-points): 7 s on 4 vCPUs (AMD EPYC).", "Together these used 92 vCPU-minutes."]}}